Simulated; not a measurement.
{"formula": "C6H5Ag2BrO5S", "space_group": "P2_1/c", "property": "effective masses", "method": {"name": "r²SCAN+rVV10 without spin–orbit coupling or phonons, as the bare bands' conductivity masses, averaged over each edge's carriers at 300 K", "program": "The DFT code and BoltzTraP2 26.3.1"}, "notes": ["The layers lie in the bc plane.", "A carrier's mass is the harmonic mean over directions.", "The distance to the next band is the least at one k-point, among the states within 0.1 eV of the edge.", "Values are capped at 50 mₑ. A heavier mass is only rough, and the interpolation's noise can make it far too light.", "Coordinates of k are in the reciprocal axes of the conventional cell.", "The remaining notes are on the crystal's structure and ground state.", "r²SCAN+rVV10 puts Cu's and Ag's filled d levels too high, so such a compound's gap is typically 0.6 to 1.1 eV too narrow, and can close."], "caution": "Some of these results are doubtful; see the notes after them.", "values": {"electron_mass_mₑ": 9.0, "electron_masses_by_direction_mₑ": {"along b": 5.8, "at 3° from the normal to the ab plane": 8.8, "at 3° from a": 21}, "electron_mass_within_layers_mₑ": 7.0, "electron_density_of_states_mass_mₑ": 8.5, "effective_density_of_conduction_states_at_300_K_per_cm3": 6.2e+20, "conduction_bottom_at": "zone-boundary point k = (0.5, 0, 0)", "distance_to_the_next_conduction_band_eV": 0.0, "hole_mass_mₑ": 2.7, "hole_masses_by_direction_mₑ": {"along c": 1.2, "along b": 3.5, "normal to the bc plane": "over 50"}, "hole_mass_within_layers_mₑ": 1.8, "hole_density_of_states_mass_mₑ": 4.1, "effective_density_of_valence_states_at_300_K_per_cm3": 2.1e+20, "valence_top_at": "Γ", "distance_to_the_next_valence_band_eV": 0.0}, "structure": {"cell": {"a": 9.559, "b": 10.936, "c": 9.271, "beta": 102.21}, "sites": [["Ag", "4e", 0.0666, 0.1373, 0.4508], ["Ag", "4e", 0.2558, 0.6135, 0.891], ["H", "4e", 0.0052, 0.6958, 0.3659], ["H", "4e", 0.1336, 0.6623, 0.6243], ["H", "4e", 0.3721, 0.0339, 0.0322], ["H", "4e", 0.4596, 0.7213, 0.3721], ["H", "4e", 0.459, 0.1512, 0.6204], ["C", "4e", 0.0207, 0.6393, 0.5917], ["C", "4e", 0.0447, 0.0811, 0.8035], ["C", "4e", 0.0522, 0.1606, 0.0534], ["C", "4e", 0.1883, 0.0433, 0.8541], ["C", "4e", 0.1946, 0.123, 0.0961], ["C", "4e", 0.2623, 0.0642, 0.9983], ["O", "4e", 0.0266, 0.5627, 0.8327], ["O", "4e", 0.1952, 0.6344, 0.1672], ["O", "4e", 0.2971, 0.061, 0.6203], ["O", "4e", 0.4194, 0.5667, 0.3236], ["O", "4e", 0.4675, 0.6967, 0.916], ["S", "4e", 0.2819, 0.5299, 0.234], ["Br", "4e", 0.297, 0.1512, 0.2929]], "relaxed_in": "r²SCAN+rVV10", "starting_structure": "a measured one from the Crystallography Open Database"}, "ground_state": {"method": "r²SCAN+rVV10", "program": "dft", "energy_above_hull_meV_per_atom": 287, "magnetic_order": "none"}, "notes_on_the_results": {"notes": ["The valence band comes within 0.02 eV of its top at the zone-boundary point k = (0.5, 0, 0) too.", "Holes, whose edge lies at Γ: 1.20 mₑ along c, 3.47 along b and 330 normal to the bc plane, with a harmonic mean of 2.67. Within the layers the mass runs from 1.20 mₑ along c to 3.47 along b, with a harmonic mean of 1.78. Their band comes within 0.02 eV of that edge at the zone-boundary point k = (0.5, 0, 0), where the gap counts as direct. Their density-of-states mass, with all bands and valleys, is 4.07 mₑ. At the edge's own wavevector, the next band lies 0.25 eV lower. Among the states within 0.1 eV of the edge, that vertical distance falls to zero.", "The remaining notes are on the crystal's structure and ground state.", "Its volume ends 7% smaller than in the measured structure from which it began. The calculation leaves out thermal and zero-point expansion."], "on_the_method": {"known_error": "We have no test on bands as narrow as its electrons', whose masses depend strongly on the functional, and whose real carriers often hop as small polarons, while in our tests the holes' masses of nine semiconductors were 13% off HSE06's."}}, "run_times": {"this_property": ["r²SCAN+rVV10 single point with band energies, 7 runs (80 atoms, 12 k-points): from 18 s (bands at 2 k-points) to 4.5 min (bands at 320 k-points) on 16 vCPUs, summing to 14 min.", "BoltzTraP2, band interpolation and Boltzmann transport (80 atoms, 7 bands, 451 irreducible k-points): 8 s on 4 vCPUs (AMD EPYC).", "Together these used 3.6 vCPU-hours."]}}